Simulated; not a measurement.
{"formula": "LiZnPO4", "space_group": "Cc", "property": "relaxed structure and ground state", "method": {"name": "PBE0", "program": "dft", "in_general": "The crystal is relaxed with density functional theory in a plane-wave PAW code, using PBE0, a hybrid functional with a quarter of exact exchange, with spin. DFT starts from a learned potential's guess (PET-MAD or PET-OMat) where that lies near the starting structure, and from the starting structure too where the guess goes far. A few collinear magnetic orders are tried wherever a moment survives, and the relaxation keeps the starting symmetry unless such an order lowers it. All this is at 0 K, for perfectly ordered crystals, without zero-point energy, spin–orbit coupling, a Hubbard U or long-range dispersion forces. Here r²SCAN relaxes each crystal first and searches its magnetic orders. PBE0 then relaxes it again on a coarser k-mesh, and its energy is corrected to the usual mesh by the change that r²SCAN shows between the two. In HSE06, where we tested it, that leaves an error of about 2 meV per atom in an insulator, and up to 20 in a metal. Where both functionals give a crystal no moments and a gap of over 0.15 eV, and r²SCAN shows that the coarser mesh displaces its structure, that is corrected in the same way."}, "structure": {"cell": {"a": 17.313, "b": 9.781, "c": 17.205, "beta": 111}, "sites": [["Li", "4a", 0, 0.0289, 0], ["Li", "4a", 0.0274, 0.4417, 0.498], ["Li", "4a", 0.0339, 0.3177, 0.7477], ["Li", "4a", 0.0655, 0.2141, 0.2497], ["Li", "4a", 0.2461, 0.2817, 0.9979], ["Li", "4a", 0.2809, 0.1953, 0.4986], ["Li", "4a", 0.2844, 0.0682, 0.7485], ["Li", "4a", 0.3148, 0.4632, 0.2494], ["Zn", "4a", 0.1219, 0.216, 0.623], ["Zn", "4a", 0.154, 0.3146, 0.1236], ["Zn", "4a", 0.1601, 0.4402, 0.3732], ["Zn", "4a", 0.1857, 0.0305, 0.8726], ["Zn", "4a", 0.3724, 0.0332, 0.1228], ["Zn", "4a", 0.4032, 0.4329, 0.6238], ["Zn", "4a", 0.4078, 0.3071, 0.873], ["Zn", "4a", 0.4387, 0.2177, 0.3737], ["P", "4a", 0.1902, 0.0288, 0.0608], ["P", "4a", 0.217, 0.4412, 0.5618], ["P", "4a", 0.2188, 0.3081, 0.8102], ["P", "4a", 0.2487, 0.219, 0.3118], ["P", "4a", 0.4379, 0.2799, 0.0604], ["P", "4a", 0.4688, 0.1919, 0.5624], ["P", "4a", 0.4708, 0.0585, 0.8101], ["P", "4a", 0.4967, 0.4704, 0.3118], ["O", "4a", 0.009, 0.1848, 0.824], ["O", "4a", 0.0158, 0.2539, 0.6366], ["O", "4a", 0.0442, 0.4009, 0.0768], ["O", "4a", 0.0495, 0.3563, 0.3252], ["O", "4a", 0.0743, 0.0315, 0.3018], ["O", "4a", 0.1136, 0.0357, 0.571], ["O", "4a", 0.1396, 0.3541, 0.5493], ["O", "4a", 0.1456, 0.4062, 0.7946], ["O", "4a", 0.1713, 0.2536, 0.2355], ["O", "4a", 0.176, 0.1836, 0.0477], ["O", "4a", 0.2002, 0.4709, 0.9831], ["O", "4a", 0.208, 0.0321, 0.4865], ["O", "4a", 0.2029, 0.2122, 0.7352], ["O", "4a", 0.2289, 0.2172, 0.8865], ["O", "4a", 0.2348, 0.4616, 0.1366], ["O", "4a", 0.2347, 0.2819, 0.3879], ["O", "4a", 0.2587, 0.0636, 0.3243], ["O", "4a", 0.2671, -0.0012, 0.1388], ["O", "4a", 0.2928, 0.3491, 0.5764], ["O", "4a", 0.298, 0.392, 0.8258], ["O", "4a", 0.3265, 0.2775, 0.3009], ["O", "4a", 0.3618, 0.2158, 0.0717], ["O", "4a", 0.3911, 0.1047, 0.5483], ["O", "4a", 0.3968, 0.1549, 0.7949], ["O", "4a", 0.4197, 0.497, 0.7348], ["O", "4a", 0.4258, 0.4353, 0.0489], ["O", "4a", 0.452, 0.2218, 0.9833], ["O", "4a", 0.4541, 0.0374, 0.2351], ["O", "4a", 0.4549, 0.2835, 0.4858], ["O", "4a", 0.4834, 0.0313, 0.3875], ["O", "4a", 0.4804, 0.4678, 0.8869], ["O", "4a", 0.485, 0.2867, 0.638]], "relaxed_in": "PBE0", "starting_structure": "a measured one from the Crystallography Open Database", "before_relaxation": {"space_group": "Cc", "cell": {"a": 17.266, "b": 9.738, "c": 17.092, "beta": 111.03}, "sites": [["Li", "4a", 0, 0.031, 0], ["Li", "4a", 0.0293, 0.44, 0.4989], ["Li", "4a", 0.0356, 0.319, 0.7464], ["Li", "4a", 0.0679, 0.215, 0.2484], ["Li", "4a", 0.2471, 0.285, 0.9992], ["Li", "4a", 0.2838, 0.191, 0.4938], ["Li", "4a", 0.2854, 0.071, 0.7476], ["Li", "4a", 0.3157, 0.46, 0.2483], ["Zn", "4a", 0.1221, 0.2136, 0.6281], ["Zn", "4a", 0.1544, 0.3172, 0.1271], ["Zn", "4a", 0.1615, 0.4375, 0.3762], ["Zn", "4a", 0.187, 0.0344, 0.8756], ["Zn", "4a", 0.3726, 0.036, 0.1266], ["Zn", "4a", 0.4036, 0.4303, 0.6276], ["Zn", "4a", 0.4088, 0.3107, 0.8759], ["Zn", "4a", 0.4402, 0.2149, 0.3765], ["P", "4a", 0.1895, 0.0307, 0.0626], ["P", "4a", 0.2177, 0.4367, 0.5641], ["P", "4a", 0.2205, 0.3113, 0.8123], ["P", "4a", 0.2504, 0.2164, 0.3139], ["P", "4a", 0.4376, 0.283, 0.0622], ["P", "4a", 0.4686, 0.188, 0.5646], ["P", "4a", 0.4713, 0.0624, 0.8121], ["P", "4a", 0.4988, 0.4687, 0.3136], ["O", "4a", 0.0114, 0.1869, 0.8271], ["O", "4a", 0.0153, 0.2495, 0.6387], ["O", "4a", 0.0448, 0.4043, 0.0798], ["O", "4a", 0.0503, 0.352, 0.3279], ["O", "4a", 0.0768, 0.0291, 0.3028], ["O", "4a", 0.1136, 0.0322, 0.5742], ["O", "4a", 0.1401, 0.3489, 0.5498], ["O", "4a", 0.1464, 0.4101, 0.7956], ["O", "4a", 0.1727, 0.2503, 0.2373], ["O", "4a", 0.1744, 0.1859, 0.0493], ["O", "4a", 0.2001, 0.472, 0.9823], ["O", "4a", 0.2051, 0.033, 0.4848], ["O", "4a", 0.2047, 0.2149, 0.737], ["O", "4a", 0.2314, 0.217, 0.8909], ["O", "4a", 0.2351, 0.465, 0.1395], ["O", "4a", 0.2383, 0.283, 0.3922], ["O", "4a", 0.2611, 0.0607, 0.3275], ["O", "4a", 0.2669, 0.0009, 0.141], ["O", "4a", 0.2934, 0.3449, 0.5796], ["O", "4a", 0.2993, 0.397, 0.8293], ["O", "4a", 0.328, 0.2743, 0.3016], ["O", "4a", 0.361, 0.2195, 0.0747], ["O", "4a", 0.391, 0.1002, 0.5491], ["O", "4a", 0.3967, 0.1595, 0.7953], ["O", "4a", 0.4207, 0.4997, 0.7369], ["O", "4a", 0.4252, 0.4388, 0.0495], ["O", "4a", 0.453, 0.226, 0.9884], ["O", "4a", 0.4561, 0.0346, 0.237], ["O", "4a", 0.4561, 0.277, 0.4912], ["O", "4a", 0.4825, 0.024, 0.3884], ["O", "4a", 0.4821, 0.473, 0.888], ["O", "4a", 0.4835, 0.2826, 0.6402]]}}, "values": {"volume_Å3_per_atom": 12.14, "density_g_per_cm3": 3.27, "formation_energy_eV_per_atom": -2.279, "band_gap_eV": 7.02, "least_direct_gap_eV": 7.05, "magnetic_order": "none"}, "measured": ["The calculation began from the structure of COD 1529902 (Comptes Rendus Hebdomadaires des Seances de l'Academie des Sciences, Serie C, Sciences Chimiques (1966-) 309 199 1989)."], "notes_on_the_results": {"notes": ["Relaxed LiZnPO₄: space group Cc, 112 atoms in the primitive cell, 12.14 Å³ per atom, 3.27 g/cm³", "Neighbours: Li1, Li2, Li5, Li6 and Li8 have 4 O at 1.94 to 2.05 Å [LiO₄, with angles of 98 to 129°]. Li3, Li4 and Li7 have 4 O at 1.92 to 2.01 Å [LiO₄ tetrahedron, angles 103 to 116°]. Zn1, Zn2, Zn3, Zn4, Zn5, Zn6, Zn7 and Zn8 have 4 O at 1.93 to 1.98 Å [ZnO₄ tetrahedron, angles 99 to 128°]. P1, P2, P3, P4, P5, P6, P7 and P8 have 4 O at 1.53 to 1.54 Å. O1, O2, O3, O4, O5, O6, O7, O8, O9, O10, O11, O12, O13, O14, O15, O16, O17, O18, O19, O20, O21, O22, O23, O24, O25, O26, O27, O28, O29, O30, O31 and O32 have 1 P at 1.53 to 1.54 Å, 1 Zn at 1.93 to 1.98 Å and 1 Li at 1.92 to 2.05 Å. The shortest Li–Zn distance is 3.09 Å.", "Formation energy: −2.279 eV per atom, from bcc Li (space group Im-3m), hcp Zn (space group P6_3/mmc), black P (space group Cmce; measured enthalpies usually start from red P or else from white P, which lies higher) and O₂ molecules.", "Magnetism: no moments.", "r²SCAN had relaxed the crystal to 11.95 Å³ per atom.", "Band gap (PBE0): 7.02 eV, indirect, from a point near k = (0, 0.42, 0) to Γ. At their nearest, the two edges' k-points lie 0.27 Å⁻¹ apart. The least direct gap is 7.05 eV, at Γ. On this structure r²SCAN's gap is 4.94 eV, and its least direct gap is 4.97 eV. Here k is in the reciprocal axes of the conventional cell."]}, "run_times": {"this_calculation": ["The learned potential PET-MAD, first guess at the structure, which DFT may not use (112 atoms): 46 s on 4 vCPUs (AMD EPYC).", "r²SCAN single point, 4 runs (112 atoms): from 10 s (3 k-points) to 94 s (15 k-points, spin-polarised) on 16 vCPUs, summing to 4.6 min.", "r²SCAN relaxation (112 atoms, 15 k-points, 4 steps): 2.3 min on 16 vCPUs (Intel Xeon).", "PBE0 relaxation (112 atoms, 3 k-points, 5 steps): 2.2 min on 32 vCPUs (AMD EPYC).", "r²SCAN single point with band energies, 2 runs (112 atoms, 15 k-points): 66 s (bands at 13 k-points) and 4.5 min (bands at 33 k-points) on 16 vCPUs.", "PBE0 single point with band energies (112 atoms, 3 k-points, bands at 1 k-point): 83 s on 32 vCPUs (AMD EPYC).", "Together these used 5.3 vCPU-hours."]}}